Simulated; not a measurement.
{"formula": "Zr3PdPt2In3", "space_group": "P-62m", "property": "plasma frequency and Fermi velocity", "method": {"name": "r²SCAN", "program": "The DFT code and BoltzTraP2 26.3.1", "known_error": "In our tests on 28 metals, its plasma frequencies missed the measured ones by 13% in the median and were mostly too high, most of all in the magnets Fe and FeSn, at 1.7 and 2.6 times the measured."}, "notes": ["BoltzTraP2 interpolated the bands from 260 irreducible k-points. The sums over the Fermi surface are at 300 K, without spin–orbit coupling. The plasma frequency is Drude's, unscreened. All electrons are taken to have one mean free path λ, which isn't calculated. Correlations that make electrons heavier are left out."], "caution": "Some of these results are doubtful; see the notes after them.", "values": {"plasma_frequency_eV": 2.74, "rms_fermi_velocity_1e5_m_per_s": 4.53, "resistivity_times_mean_free_path_1e-16_ohm_m2": 30.0, "lowest_plasma_frequency_eV": 0.87, "highest_plasma_frequency_eV": 4.59, "resistivity_times_mean_free_path_along_best_axis_1e-16_ohm_m2": 10.8, "resistivity_times_mean_free_path_along_worst_axis_1e-16_ohm_m2": 272}, "structure": {"cell": {"a": 7.476, "c": 3.618}, "sites": [["Zr", "3f", 0.4034, 0, 0], ["Pd", "1a", 0, 0, 0], ["Pt", "2d", "1/3", "2/3", 0.5], ["In", "3g", 0.7353, 0, 0.5]], "relaxed_in": "r²SCAN", "starting_structure": "a calculated one from the Open Quantum Materials Database"}, "ground_state": {"method": "r²SCAN", "program": "dft", "energy_above_hull_meV_per_atom": 0, "magnetic_order": "none"}, "notes_on_the_results": {"notes": ["The plasma frequency is 0.87 eV in the ab plane and 4.59 along c, with a root mean square of 2.74. On their own k-mesh, these sums have 0.27 states per eV and atom at the Fermi level.", "The resistivity times λ is 272 × 10⁻¹⁶ Ω m² in the ab plane and 10.8 along c, with a harmonic mean of 30.0.", "Its free electrons move almost only along one direction. Such a metal often opens a gap by a Peierls distortion, which needs a larger cell or less symmetry than the relaxation allows."]}, "run_times": {"this_property": ["r²SCAN single point with band energies, 2 runs (9 atoms, 297 k-points): 20 s (bands at 56 k-points) and 30 s (bands at 120 k-points) on 4 vCPUs (AMD EPYC).", "r²SCAN single point with band energies, 3 runs (9 atoms, 297 k-points): from 17 s (bands at 260 k-points) to 27 s (bands at 320 k-points) on 16 vCPUs (AMD EPYC), summing to 70 s.", "BoltzTraP2, band interpolation and Boltzmann transport, 3 runs (9 atoms): from 4 s (5 bands, 56 irreducible k-points) to 5 s (6 bands, 120 irreducible k-points) on 4 vCPUs (AMD EPYC), summing to 13 s.", "Together these used 23 vCPU-minutes."]}}